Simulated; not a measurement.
{"film": "amorphous In–Ga–Zn oxide (In:Ga:Zn = 5:1:6)", "defect": "an oxygen vacancy", "series": "Oxygen vacancies in amorphous In–Ga–Zn oxide (In:Ga:Zn = 5:1:6), from site to site", "method": "Plane-wave PAW DFT in our DFT code, at the one k-point (¼, ¼, ¼) and at the film's own fixed lattice. r²SCAN found the structures, with the middle of a smooth cutoff at 330 eV in the searches and then at 540 eV. HSE06, DD-PBE0 and HISS are single points at those structures, at 510 eV. DD-PBE0 has 1/ε∞ = 0.256 of exact exchange, by the film's calculated ε∞, and HISS is a double range-separated hybrid. An even number of electrons was relaxed without spin, and then tested for a lower magnetic state in r²SCAN, but in the hybrids only at saddles with a narrow gap. \"HSE06, relaxed\" is no single point, but has each structure converged again in HSE06. At each charge DFT relaxed starting structures about the site, and for a full shell that stayed there a learned potential proposed more. The lowest form at the site was taken, which needn't be the lowest in the cell. Where hops were searched, it then settled, step by step, into any lower minimum that it reaches with its electrons kept, either over less than 0.2 eV or, if that minimum is no hop away, by a way no higher than its lowest hop. Values are for the settled form unless they say otherwise. A vacancy lies at that O site of the perfect film which is left over when all O are matched to those by the least movement, so it can move while trapped electrons stay on some of the same metals. An ionised one often settles at another site, and its main level then includes that move. Annealing, which wasn't done, would let an ionised one find lower sites and the glass close up further about it, and so raise its levels. A formation energy has the Fermi level at the conduction edge, counts O from ½O₂ and H from ½H₂ at rest, and has Kumagai and Oba's correction for a charge's images. A level (q/q′) is the Fermi level at which those charges tie. Levels are counted from the same method's conduction edge in the perfect cell, with its atoms at rest, so a negative one is in the gap and a positive one in the band. That edge is at Γ, from a 2×2×2 mesh. Electrons that spread over more than a quarter of the atoms are the band's, and give no value. Atoms' shares and charges, lengths and harmonic wavenumbers are r²SCAN's. A free energy adds the ideal gas and three modes for each atom that comes or goes, and no other change in the film's vibrations or edges. To see whether the glass itself had relaxed, each full shell's form was undone, with any missing O put back in the best of up to 25 holes. A form one hop away wasn't, and may include such a gain. It's the end of one of the lowest few hops, and others may end lower. In, Ga and Zn count as bonded to O within 2.65, 2.35 and 2.5 Å, and to H within 2.45, 2.2 and 2.25. A bond to O is broken or made if it passes that by 0.15 Å on both sides. Coordinates are in Å from the O, the vacant site, the H or the middle of two H.", "film's_making": "The film is modelled by 7 cubic, periodic and stoichiometric cells of 162 atoms, with no surface and no hydrogen of their own. A learned potential cooled each from a melt, at 10 K/ps from 1,900 to 700 K, at no pressure. 1 more of this film's cells was dropped for beginning to crystallise. r²SCAN relaxed the cells to zero pressure, though a cube keeps a shear stress of about 1 GPa, and aged them: it put a vacancy (neutral, and +2) or a proton at each O, or a hydride beside each metal atom, relaxed, undid that and relaxed again, and kept any form that was over 0.04 eV lower with no O–O or metal–metal bond. A wider search can still find lower ones. A sputtered or ALD film isn't made so, and its structure may differ.", "known_errors": "At 34 sites r²SCAN's search was repeated with twice the effort and another seed. Of their 60 forms, 49 kept their energy within 0.05 eV. Seven came out lower, by up to 0.4 eV (about 30% of r²SCAN's gap), and four higher, by up to 0.75. Forms in five compositions were relaxed again in cells eight times as large, in r²SCAN at the lower cutoff and with no new search. Some bare vacancies then gave their electrons to the band, and fell by 0.4 to 1.5 eV (30% of r²SCAN's gap or more), so the small cell can hold forms that a film wouldn't. They were all three neutral ones whose filled level lay within 0.3 eV of the conduction edge, three of 13 from there to 0.7, and seven of nine at +1 within 0.6, but none of 13 deeper forms. With electrons kept at the defect, 39 levels moved by 0.05 eV (root mean square; 4% of that gap), and 81 formation energies by 0.06, but 20 others, in which more than five atoms move over 0.5 Å, by 0.18 (15%). At the same structures, 16 r²SCAN levels differed in VASP by 0.04 eV, and 40 formation energies by 0.07 (root mean squares; 3 and 5% of the gap). From each method's conduction edge, 29 levels lay on average 0.57 eV higher in r²SCAN than in the RPA with G₀W₀'s edge, and 0.40 higher in HSE06 (19 and 14% of G₀W₀'s gap). DD-PBE0's and HISS's differed from the RPA's by 2 and 5% of it (root mean squares), though their gaps are 17% wider. Where the ionised vacancy barely stays at its site, how far it settles depends on the search. ", "lab_check": "We found no measured thermodynamic level or formation energy of this defect in an amorphous film, so those and their trends with composition are unchecked. In crystalline ZnO, each method makes the vacancy deep, with no stable +1 charge, as is observed. Its filled level's depth there was 32% (1.0 eV) less than its absorption peak's energy in HSE06, which misses our bar of 0.8 eV, and 9 to 11% less in DD-PBE0 and HISS. With no bar set, 53 neutral vacancies' filled levels in amorphous InGaZnO₄ were compared with the mean optical depths of states in two sorts of transistor, which were put down to vacancies only by comparison with DFT. On average HSE06's were 17 and 31% too shallow, DD-PBE0's 36 and 13% too deep, and HISS's within 15%. HSE06's gap of amorphous InGaZnO₄ is 21% under measured ones, and DD-PBE0's and HISS's are 8 to 9% over.", "cell": {"atoms": "In30 Ga6 Zn36 O90", "side_Å": 12.78, "film's_density_g/cm³": 6.14}, "site": "cell 3, site 73 (InGaZn), an O that was chosen at random, apart from its cell's others, but its defect then led to a lower form of the cell, in which it needn't be a typical one", "that_O_in_the_perfect_film": {"Bader_charge_e": -1.29, "electron's_potential_energy_over_the_mean_at_O_eV": 0.23}, "cell's_gap_eV": {"r²SCAN": 0.94, "HSE06": 2.03, "DD-PBE0": 2.77, "HISS": 2.91, "HSE06, relaxed": 2.09}, "calculated_static_permittivity_in_the_correction": 13.6, "charges": [{"charge": "+2", "starting_structures": "27, of which 4 went to another place or bonding", "film's_change": {"furthest_move": "Zn by 1.60 Å", "move_over_0.5_Å": "2 Zn, 7 O, 1 Ga and 3 In", "bonds_broken": "7 In–O and 7 Zn–O", "bonds_made": "4 In–O, 1 Ga–O and 4 Zn–O"}, "of_which_the_images'_correction_in_r²SCAN_eV": 0.28}, {"charge": "+1", "starting_structures": "4, of which 2 gave electrons to the conduction band", "trapped_electrons": {"of_the_highest_filled_level": "Ga with 3 O has 21% (and gains 0.43 e), Zn with 3 O has 16% (and gains 0.21 e)", "closest_of_those_metals": "Ga–Zn at 2.79 Å, against 3.11 in the perfect film"}, "film's_change": {"furthest_move": "Zn by 1.27 Å", "move_over_0.5_Å": "1 Zn, 2 O and 1 In", "bonds_broken": "2 In–O and 4 Zn–O", "bonds_made": "1 In–O and 2 Zn–O"}, "trapped_electrons'_Kohn–Sham_level_eV": {"r²SCAN": -0.29, "HSE06": -0.86, "DD-PBE0": -1.56, "HISS": -1.45, "HSE06, relaxed": -0.86}, "of_which_the_images'_correction_in_r²SCAN_eV": 0.07}, {"charge": "0", "starting_structures": "31, of which 9 gave electrons to the conduction band", "trapped_electrons": {"of_the_highest_filled_level": "Ga with 3 O has 19% (and gains 0.66 e), Zn with 3 O has 18% (and gains 0.39 e)", "closest_of_those_metals": "Ga–Zn at 2.46 Å, against 3.11 in the perfect film"}, "film's_change": {"furthest_move": "Zn by 1.25 Å", "move_over_0.5_Å": "1 Zn, 2 O and 1 In", "bonds_broken": "1 In–O and 4 Zn–O", "bonds_made": "1 In–O and 2 Zn–O"}, "trapped_electrons'_Kohn–Sham_level_eV": {"r²SCAN": -0.06, "HSE06": -0.53, "HISS": -0.94, "HSE06, relaxed": -0.65}}], "stable_charge_at_the_conduction_edge,_before_any_hop": {"r²SCAN": "+2", "HSE06": "+2", "DD-PBE0": "+2", "HISS": "+2", "HSE06, relaxed": "+2"}, "those_methods_agree_on_it": true, "notes": ["Adding this defect and undoing it lowered the cell by 0.09 eV in r²SCAN, so the search began again from the lower cell, in which the chosen O may have moved, and all values are counted from that.", "At charge +1, in r²SCAN, the highest filled level lies over the conduction edge or within 0.6 eV of it, so in a larger cell the band may take its electrons.", "At charge +1, the program warns of unconfirmed_state in HSE06, DD-PBE0, HISS and relaxed HSE06.", "At charge 0, in r²SCAN, the highest filled level lies over the conduction edge or within 0.3 eV of it, so in a larger cell the band may take its electrons."], "note_on_the_runs": "A run of rough relaxations has up to four, with the time of all and the steps of the longest.", "run_times": ["rough r²SCAN relaxations of a search, in our DFT code, 73 runs (161 to 162 atoms): 47 to 681 s each on 8 vCPUs (AMD EPYC).", "relaxations with a learned potential, and not DFT, 4 runs (161 atoms): 5 to 6 s each on one shared H100.", "r²SCAN relaxation and single point, in our DFT code, 6 runs (161 to 162 atoms): 187 to 455 s each on 8 vCPUs (AMD EPYC).", "single points in HSE06, DD-PBE0, HISS, with the search for lower states, in our DFT code, 4 runs (161 to 162 atoms): 38 to 159 s each on one H200.", "HSE06 relaxation and single point, in our DFT code, 4 runs (161 to 162 atoms): 20 to 62 s each on one H200.", "rough r²SCAN relaxations of a search, in our DFT code (161 atoms): 222 s on 4 vCPUs (AMD EPYC).", "the molecule O₂ in each method, in our DFT code (2 atoms): 66 s on one H200.", "r²SCAN force constants by finite differences, in our DFT code (162 atoms): 197 s on 8 vCPUs (AMD EPYC).", "single points in r²SCAN, HSE06, DD-PBE0, HISS, with the search for lower states, in our DFT code (162 atoms): 110 s on one H200.", "single points in HSE06, with the search for lower states, in our DFT code (162 atoms): 34 s on one H200.", "r²SCAN relaxation and single point, in our DFT code (162 atoms): 16 s on one H200."]}